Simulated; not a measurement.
{"formula": "Ba2CaZn6", "space_group": "P6/mmm", "property": "electric field gradients and quadrupole couplings", "method": {"name": "r²SCAN", "program": "dft", "known_error": "In our tests on 74 crystals, 83 quadrupole couplings of various elements lay typically 10% from the measured ones, and within 25% four times in five, though small ones can be far off."}, "notes": ["The gradients are for atoms at rest. Vzz is the tensor's principal value of largest size. A coupling is the size of eQVzz/h, for the isotope's tabulated quadrupole moment Q (Stone, IAEA, INDC(NDS)-0833, 2021)."], "caution": "Some of these results are doubtful; see the notes after them.", "values": {"sites": {"Ba": {"Vzz_1e21_V_per_m2": -7.02, "asymmetry": 0.0, "isotope": "137Ba", "quadrupole_coupling_size_MHz": 40.1, "highest_NQR_line_MHz": 20.0}, "Ca": {"Vzz_1e21_V_per_m2": -0.22, "asymmetry": 0.0, "isotope": "43Ca", "quadrupole_coupling_size_MHz": 0.213, "highest_NQR_line_MHz": 0.046}, "Zn": {"Vzz_1e21_V_per_m2": 6.61, "asymmetry": 0.18, "Vzz_axis": "along c", "isotope": "67Zn", "quadrupole_coupling_size_MHz": 19.5, "highest_NQR_line_MHz": 5.81}}}, "structure": {"cell": {"a": 7.861, "c": 4.417}, "sites": [["Ba", "2c", "1/3", "2/3", 0], ["Ca", "1a", 0, 0, 0], ["Zn", "6k", 0.3234, 0, 0.5]], "relaxed_in": "r²SCAN", "starting_structure": "a calculated one from the Alexandria database"}, "ground_state": {"method": "r²SCAN", "program": "dft", "energy_above_hull_meV_per_atom": 48, "magnetic_order": "none"}, "notes_on_the_results": {"notes": ["At Ba and Ca, a coarser mesh of k-points may change the gradient by up to a quarter, or by 0.04 × 10²¹ V/m² where it is small."]}, "run_times": {"this_property": ["r²SCAN single point with electric field gradients (9 atoms, 2,299 k-points): 16 s on 16 vCPUs (AMD EPYC).", "r²SCAN single point with electric field gradients (9 atoms, 960 k-points): 23 s on 4 vCPUs (AMD EPYC).", "Together these used 5.8 vCPU-minutes."]}}